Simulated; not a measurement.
{"material": "amorphous C₅₆B₄₄ at 2.501 g/cm³", "nominal_atomic_percent": {"B": 44.0, "C": 56.0}, "how_its_cells_were_made": "Learned potentials (NEPs) cooled 6 melts of about 100 atoms (starting temperature 3600 to 3900 K) at 7.8 to 34 K/ps, at the stated density. Of several coolings of each, the amorphous one of lowest energy was annealed by the learned potential PET-MAD. The amorphous ones were 6 from NEP89. VASP, in r²SCAN+rVV10 without spin, then relaxed each glass's atoms at 0 K. Springs hindered gas molecules from forming while it was hot. The density is an input. So fast a quench leaves far more dangling bonds than a real film has, and the composition may really crystallise or unmix.", "cell": "Number 4 of 6. One cell's values scatter about the glass's.", "atoms_in_the_cell": {"B": 44, "C": 56}, "structure": {"method": "A learned potential's quench, last relaxed in r²SCAN+rVV10 by our DFT code.", "cubic_cell_side_angstrom": 9.135, "positions_angstrom": {"B": [[4.79, 8.8, 1.09], [7.46, 5.48, 3.38], [2.56, 0.26, 9.03], [5.76, 2.0, 4.71], [0.23, 3.83, 5.37], [8.1, 8.18, 0.0], [6.41, 4.69, 8.37], [1.17, 8.27, 1.89], [3.42, 0.56, 6.83], [3.06, 4.69, 7.95], [1.08, 1.78, 5.67], [2.51, 7.62, 5.16], [2.45, 7.17, 1.5], [7.17, 2.04, 6.78], [5.17, 6.45, 6.54], [2.33, 6.18, 4.28], [8.41, 5.33, 1.49], [4.56, 0.07, 5.42], [7.64, 3.08, 4.76], [1.53, 8.03, 7.04], [6.53, 8.53, 4.33], [9.02, 6.72, 5.41], [5.62, 3.64, 1.2], [7.86, 7.76, 2.17], [6.1, 6.24, 1.11], [0.81, 8.77, 4.14], [7.57, 5.48, 6.14], [6.63, 1.69, 2.26], [3.57, 4.9, 2.67], [3.67, 2.36, 8.86], [0.92, 5.43, 7.29], [2.55, 0.68, 3.78], [8.36, 9.09, 6.11], [5.98, 4.38, 5.85], [3.1, 2.51, 1.52], [3.82, 7.2, 4.04], [1.69, 3.31, 4.8], [1.31, 4.15, 1.84], [3.71, 4.14, 5.19], [8.91, 3.23, 3.8], [1.38, 6.63, 2.85], [5.0, 2.76, 3.42], [6.06, 8.94, 7.46], [0.02, 0.64, 2.14]], "C": [[8.96, 8.55, 1.2], [2.67, 7.04, 6.7], [2.03, 0.32, 7.53], [6.47, 2.95, 5.76], [1.38, 0.35, 2.81], [7.61, 3.67, 8.64], [6.58, 8.25, 8.76], [5.38, 5.01, 0.46], [6.01, 0.59, 5.15], [6.27, 5.44, 7.03], [3.5, 8.72, 4.38], [0.72, 6.34, 8.54], [7.54, 6.26, 4.79], [8.42, 4.02, 0.6], [8.96, 7.36, 8.13], [8.08, 2.58, 7.88], [2.74, 5.02, 0.39], [2.44, 4.96, 5.27], [0.74, 5.59, 1.9], [4.82, 2.34, 0.79], [2.39, 5.51, 6.7], [3.83, 3.06, 6.31], [3.47, 1.79, 5.83], [3.66, 3.31, 7.66], [4.54, 4.23, 3.67], [2.83, 4.05, 1.64], [3.13, 6.38, 2.82], [7.32, 6.31, 2.02], [4.6, 8.69, 6.98], [6.34, 7.07, 4.69], [1.08, 1.37, 7.16], [5.05, 6.47, 4.78], [9.02, 5.0, 6.28], [0.44, 3.29, 0.92], [9.13, 0.76, 4.99], [9.09, 7.81, 6.7], [7.42, 8.75, 3.17], [4.08, 7.31, 7.29], [5.14, 4.99, 4.71], [3.4, 8.2, 0.58], [2.32, 1.71, 0.44], [0.98, 2.27, 0.14], [5.57, 7.5, 0.31], [4.03, 5.6, 9.13], [7.53, 3.94, 3.27], [0.22, 1.96, 8.12], [1.57, 6.05, 0.62], [4.19, 7.1, 8.8], [5.29, 1.06, 1.59], [2.45, 1.89, 4.77], [8.42, 1.72, 4.07], [7.82, 1.02, 2.92], [1.04, 7.22, 4.4], [6.91, 0.54, 6.44], [4.3, 1.94, 2.3], [6.57, 3.24, 2.39]]}}, "density": {"method": "It's an input.", "g_per_cm3": 2.5}, "pressure": {"method": "The static pressure at that density, in r²SCAN+rVV10 by our DFT code.", "known_error": "It was within 1.5 GPa of VASP's in 19 films. It depends on the quench, and isn't a prediction of a deposited film's stress.", "gpa": 5.0}, "thermal_conductivity": {"method": "Calculated by the harmonic theory of Allen and Feldman, in r²SCAN+rVV10 without spin, by our plane-wave PAW DFT code. That relaxed the cell's atoms again at its volume, to 0.003 eV/Å, and found its force constants by perturbation theory, at 500 eV and the k-point (¼, ¼, ¼). They were interpolated to 4×4×4 wavevectors. The long-ranged forces of the Born charges are left out in this cell, where the filled and empty levels at that k-point, which may be a defect's, lie within 0.5 eV, and the levels there are smeared by 0.05 eV. A mode's diffusivity sums its couplings to the others by the heat flux, and we gave that sum's delta function a Gaussian's standard deviation of 2.4 meV, which is four spacings of the lower half of the modes. The modes have Bose–Einstein statistics, and the structure is frozen at every temperature. Anharmonicity, the long free paths of sound waves, any electrons' heat and a film's interfaces are left out.", "known_error": "It failed its check, and can read far too low. For 17 films of silicon nitride, silicon and carbon at room temperature, it gave a median 0.7 of the measured value, and 0.4 to 1.0 for eight in ten. It told them apart no better than one constant does. Hydrogenated silicon came out at a third of the measured value, and a bulk diamond-like carbon at under a tenth. Three carbon films read 0.8 to 1.5 at room temperature, and 0.4 to 0.9 at 100 K.", "cautions": ["Some of these results are doubtful; see the notes after them."], "at_300_k_w_per_m_k": 1.87, "along_x_y_and_z_at_300_k_w_per_m_k": [1.86, 2.0, 1.77], "by_temperature_w_per_m_k": {"100 K": 0.478, "150 K": 0.87, "200 K": 1.26, "250 K": 1.59, "300 K": 1.87, "400 K": 2.28, "500 K": 2.54, "600 K": 2.71}, "notes_on_the_results": {"cautions": ["In this cell, some interpolated modes away from Γ are imaginary, and are left out.", "In this cell, halving or doubling the Gaussian changes the value at 100 K by 33%."]}}, "run_times": ["r²SCAN+rVV10 relaxation, perturbation theory and Allen–Feldman sums in our DFT code (100 atoms): 283 s on 16 vCPUs (AMD EPYC)."]}